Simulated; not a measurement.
{"step": "CHCCHC* → 2 CHC*", "face": "Cu(111)", "about": "Part of a network of reactions for the thermal atomic layer deposition of Cu on itself. The slab was cut from the crystal at rev-vdW-DF2's lattice (a = 3.608 Å), and is 6.2 Å thick, with its lowest 50% of atoms held. In rev-vdW-DF2's tests of this slab with Cl, CO and an adatom, a finer k-mesh than the energies' moved an energy of adsorption by up to 0.02 eV (1.4%), a wider cell (where the site was the same) by 0.03 eV (2.2%), and more held layers by 0.04 eV (3.0%), where the percentages are of those energies' mean size.", "method": "Plane-wave PAW DFT in our DFT code. rev-vdW-DF2 made the structures and vibrations, from starts that learned potentials proposed, and r²SCAN+rVV10, optB88-vdW and RPBE are single points on those structures. optB88-vdW is close kin to rev-vdW-DF2, so their agreement shows little, and RPBE has no dispersion, so it binds large fragments too weakly. A star marks what is adsorbed. Each fragment is alone in its cell on a clean face, where a film that grows is crowded and rough. Energies are electronic, with no zero-point energy unless they say so. The slab is Cu64, with its lowest 32 atoms held, in a cell of 0.90 nm² by 22.5 Å, with a dipole correction. Its k-mesh is 2×2 shifted for structures and 4×4 shifted for energies, which are extrapolated from a Gaussian smearing of 0.2 eV. Each energy had a search for lower electronic states. rev-vdW-DF2's also tested for a magnet, and the other methods have spin only where it found one. Wavenumbers are with the slab held still, so by the reduced mass the stretch of a bond to one of its atoms is too low, by up to about half where that atom is much the lighter. Reactants and products are each at their lowest found, and apart, from runs that aren't among those timed here. Atoms count as bonded within 1.22 times the sum of their covalent radii plus 0.1 Å, and hollows of different stacking aren't told apart.", "search": "The learned potential PET-MAD began 18 scans and 40 guesses with the bonds half made, and refined the lowest, which it also tried at 24 other places. Another learned potential climbed from 32 copies of the lowest tops. DFT tried 3 of the lowest paths, and a lower one may exist. Moves between sites and conformers are taken to be faster than the step. One calculator jumped between all these structures, which is the likely cause of any warning on its trajectory's energy.", "known_errors": ["Against 15 barriers of small molecules on Ru, Rh, Ir and NiAl, derived from measurements (three are those of functionals that match molecular beams, one of them RPBE), the mean absolute error was 0.41 eV (46% of the mean size) in rev-vdW-DF2, 0.50 (55%) in r²SCAN+rVV10, 0.35 (39%) in optB88-vdW and 0.16 (18%) in RPBE. On average rev-vdW-DF2 put the 7 from the gas 0.56 eV (77%) too low, the 5 splittings on the surface 0.29 eV (31%) too low and the 3 recombinations 0.28 eV (22%) too high. In rev-vdW-DF2, 29 differences between them of over 0.2 eV (0.87 on average) were 58% off, and 86% had the right sign. So rev-vdW-DF2 missed our pass mark (0.2 eV and 25%, with differences under 50% off and 85% right in sign). RPBE met it. Trends between faces are barely tested. No measured case had a halogen, a precursor or a large ligand, or was on Mo or a silicide.", "A random 162 steps were searched again on PET-MAD alone, about three times as hard and from another seed. In rev-vdW-DF2 its top was over 0.1 eV lower (about 14% of a typical barrier) in 24, and that much higher in 11. Only 10 of the lower ones were converged saddles that lead to the products, and those were at most 0.5 eV lower.", "As a test of the program alone, VASP made r²SCAN+rVV10 single points on the same structures for 1099 steps of smaller fragments without spin. Its barriers differed from our DFT code's by a mean 0.004 eV (0.6% of their mean size), and by at most 0.03."], "outcome": "The top is a saddle that was converged on DFT's forces, with a negative curvature along its mode. DFT relaxations from its two sides gave the structures before and after it. Those could stop at 0.05 eV/Å, so either may be a shelf and no true minimum.", "top_above_the_reactants_eV": {"rev-vdW-DF2": 1.03, "r²SCAN+rVV10": 1.04, "optB88-vdW": 0.96, "RPBE": 1.02, "range": "0.08 eV, 8% of their mean size (0.08 eV without RPBE)"}, "reaction_energy_eV": {"rev-vdW-DF2": 0.27, "r²SCAN+rVV10": 0.05, "optB88-vdW": 0.24, "RPBE": 0.29, "range": "0.24 eV, 113% of their mean size (0.22 eV without RPBE)", "signs": "agree"}, "rates": {"about": "By transition-state theory, at kT/h over the highest in free energy of the top and the two sides, with no tunnelling, diffusion or count of equivalent paths. Where two fragments meet, a constant is per site, and is to be multiplied by both coverages. The adsorbate's atoms vibrate harmonically on a rigid slab, with imaginary modes and those under 50 cm⁻¹ raised to that, which understates the entropy of what is loosely bound.", "°C": [200, 300, 400], "forward": {"rev-vdW-DF2_zero_point_change_to_the_top_eV": -0.09, "rev-vdW-DF2_prefactor_over_the_top_at_300_°C_per_s": "3.4e+13", "log10_rate_constant_per_s": {"rev-vdW-DF2": [3.3, 5.2, 6.5], "r²SCAN+rVV10": [3.3, 5.2, 6.5], "optB88-vdW": [4.1, 5.9, 7.1], "RPBE": [3.5, 5.3, 6.6], "range": [0.8, 0.7, 0.6], "range_without_RPBE": [0.8, 0.7, 0.6]}}, "backward": {"rev-vdW-DF2_zero_point_change_to_the_top_eV": -0.02, "rev-vdW-DF2_prefactor_over_the_top_at_300_°C_per_s": "1.0e+13", "log10_rate_constant_per_s": {"rev-vdW-DF2": [5.1, 6.5, 7.5], "r²SCAN+rVV10": [2.6, 4.5, 5.8], "optB88-vdW": [5.5, 6.8, 7.8], "RPBE": [5.4, 6.8, 7.7], "range": [2.9, 2.3, 2.0], "range_without_RPBE": [2.9, 2.3, 2.0]}}}, "in_rev-vdW-DF2": {"apart": {"CHCCHC*": "C to 3 Cu (×3); C to 1 Cu", "CHC*": "C to 3 Cu (×2)"}, "along_the_path": {"before": {"eV_against_the_top_on_the_structures_mesh": -0.99, "parting_C2–C4_Å": 1.42, "bonded": "C to 3 Cu (×3); C to 1 Cu"}, "top": {"eV_against_the_top_on_the_structures_mesh": 0.0, "parting_C2–C4_Å": 2.09, "bonded": "C to 3 Cu (×2); C to 1 Cu; C to 2 Cu"}, "after": {"eV_against_the_top_on_the_structures_mesh": -0.77, "parting_C2–C4_Å": 4.17, "bonded": "C to 3 Cu (×2); C to 2 Cu (×2)"}}, "at_the_top": {"bonds_to_the_slab_Å": {"C1–Cu(s)": [1.95, 2.02, 2.16], "C2–Cu(s)": [2.25], "C4–Cu(s)": [1.99, 2.03, 2.08], "C5–Cu(s)": [2.11, 2.13]}, "own_bonds_Å": {"C1–C2": 1.29, "C2–H3": 1.08, "C4–C5": 1.32, "C5–H6": 1.09}, "bader_charge_e": -1.09, "bader_charges_e": {"C1": -0.38, "C2": -0.23, "H3": 0.14, "C4": -0.41, "C5": -0.31, "H6": 0.11}, "work_function_eV": {"clean": 5.02, "with_it": 4.42}, "d_band_centre_of_the_bonded_atoms_when_clean_eV": -2.44, "largest_move_of_a_slab_atom_Å": 0.19, "wavenumbers_cm-1": "364i 131 151 216 232 292 331 341 372 418 605 670 780 856 1444 1608 3092 3202", "structure_Å": "C1 0.00 0.00 1.45; C2 0.27 -0.98 2.24; H3 0.12 -1.41 3.22; C4 1.47 -2.43 1.33; C5 2.73 -2.67 1.67; H6 3.30 -2.54 2.59; Cu(s) 0.01 -1.71 0.13; Cu(s) -1.27 0.67 0.13; Cu(s) 1.26 0.71 0.05; Cu(s) 1.19 -3.90 0.01; Cu(s) 2.68 -1.48 -0.07; Cu(s) 3.77 -3.75 0.16"}}, "run_times": ["a search for a fragment's poses with the learned potential PET-MAD (70 atoms): 655 s on 16 vCPUs (Intel Xeon).", "a search for a step's saddles with the learned potential PET-MAD (70 atoms): 568 s on 16 vCPUs (Intel Xeon).", "rev-vdW-DF2 search for a saddle and its ends in our DFT code, with the learned potential PET-MAD choosing the steps (70 atoms): 880 s on 16 vCPUs (AMD EPYC).", "rev-vdW-DF2 relaxation of a slab in our DFT code (64 atoms): 33 s on 16 vCPUs (AMD EPYC).", "rev-vdW-DF2 single point on a slab in our DFT code, with a search for lower electronic states, 3 runs (64 to 70 atoms): 61 to 466 s each on 16 vCPUs (AMD EPYC, Intel Xeon).", "r²SCAN+rVV10 single point on a slab in our DFT code, with a search for lower electronic states, 2 runs (64 to 70 atoms): 122 to 156 s each on 16 vCPUs (AMD EPYC).", "optB88-vdW single point on a slab in our DFT code, with a search for lower electronic states, 2 runs (64 to 70 atoms): 51 to 66 s each on 16 vCPUs (AMD EPYC, Intel Xeon).", "RPBE single point on a slab in our DFT code, with a search for lower electronic states, 2 runs (64 to 70 atoms): 42 to 52 s each on 16 vCPUs (AMD EPYC).", "searches for saddles and their ends with a learned potential, and not DFT (70 atoms): 17 s on one shared H100.", "rev-vdW-DF2 force constants of an adsorbate by finite differences in our DFT code (70 atoms): 592 s on 16 vCPUs (AMD EPYC)."]}